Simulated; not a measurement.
{"formula": "Hf4AuC2", "space_group": "Cmcm", "property": "plasma frequency and Fermi velocity", "method": {"name": "r²SCAN", "program": "The DFT code and BoltzTraP2 26.3.1", "known_error": "In our tests on 28 metals, its plasma frequencies missed the measured ones by 13% in the median and were mostly too high, most of all in the magnets Fe and FeSn, at 1.7 and 2.6 times the measured."}, "notes": ["BoltzTraP2 interpolated the bands from 420 irreducible k-points. The sums over the Fermi surface are at 300 K, without spin–orbit coupling. The plasma frequency is Drude's, unscreened. All electrons are taken to have one mean free path λ, which isn't calculated. Correlations that make electrons heavier are left out."], "values": {"plasma_frequency_eV": 3.31, "rms_fermi_velocity_1e5_m_per_s": 4.25, "resistivity_times_mean_free_path_1e-16_ohm_m2": 20.4, "lowest_plasma_frequency_eV": 2.29, "highest_plasma_frequency_eV": 4.56, "resistivity_times_mean_free_path_along_best_axis_1e-16_ohm_m2": 11.3, "resistivity_times_mean_free_path_along_worst_axis_1e-16_ohm_m2": 37.1}, "structure": {"cell": {"a": 3.358, "b": 11.298, "c": 11.875}, "sites": [["Hf", "4a", 0, 0, 0], ["Hf", "4c", 0, 0.4203, 0.25], ["Hf", "8f", 0, 0.2619, 0.6066], ["Au", "4c", 0, 0.1096, 0.25], ["C", "8f", 0, 0.3643, 0.058]], "relaxed_in": "r²SCAN", "starting_structure": "a calculated one from the Alexandria database"}, "ground_state": {"method": "r²SCAN", "program": "dft", "energy_above_hull_meV_per_atom": 41, "magnetic_order": "none"}, "notes_on_the_results": {"notes": ["The plasma frequency is 4.56 eV along a, 2.62 along b and 2.29 along c, with a root mean square of 3.31. On their own k-mesh, these sums have 0.37 states per eV and atom at the Fermi level.", "The resistivity times λ is 11.3 × 10⁻¹⁶ Ω m² along a, 32.0 along b and 37.1 along c, with a harmonic mean of 20.4."]}, "run_times": {"this_property": ["r²SCAN single point with band energies, 5 runs (14 atoms, 192 k-points): from 18 s (bands at 190 k-points) to 54 s (bands at 320 k-points) on 16 vCPUs (Intel Xeon), summing to 3.0 min.", "BoltzTraP2, band interpolation and Boltzmann transport, 3 runs (14 atoms): from 5 s (7 bands, 68 irreducible k-points) to 5 s (8 bands, 420 irreducible k-points) on 4 vCPUs (AMD EPYC), summing to 15 s.", "Together these used 49 vCPU-minutes."]}}